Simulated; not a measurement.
{"formula": "TlNiPtO4", "space_group": "Imma", "property": "magnetic ordering temperature, exchange couplings and magnons", "method": {"name": "r²SCAN linear response, with a classical Monte Carlo", "program": "The DFT code and UppASD 6.0.2"}, "notes": ["The spins are turned slightly, with all the electrons free to relax, and the energy is mapped on E = −Σ J e·e over pairs of unit vectors, so a positive J favours parallel spins.", "The response leaves out the U with which the crystal was relaxed.", "The Curie–Weiss temperature is much rougher than an ordering temperature, and can have the wrong sign where couplings compete.", "A coupling's neighbours are the number of such pairs that an atom of its first site has, on average.", "The values leave out spin–orbit coupling.", "The remaining notes are on the crystal's structure and ground state.", "r²SCAN+U can choose the wrong magnetic order, or give one to a crystal that really has none."], "caution": "Some of these results are doubtful; see the notes after them.", "structure": {"cell": {"a": 6.323, "b": 6.387, "c": 8.973}, "sites": [["Tl", "4e", 0, 0.25, 0.6184], ["Ni", "4a", 0, 0, 0], ["Pt", "4c", 0.25, 0.25, 0.25], ["O", "8h", 0, 0.049, 0.2333], ["O", "8i", 0.2101, 0.25, 0.0247]], "relaxed_in": "r²SCAN+U (U = 2.4 eV on Ni)", "starting_structure": "a calculated one from the Alexandria database"}, "values": {"curie_temperature_K": 65, "mean_field_temperature_K": 87, "curie_weiss_temperature_K": 87, "model_keeps_the_order": true, "magnon_bandwidth_meV": 47, "mean_spins_with_what_they_induce_μB": {"Ni": 1.44}, "chief_couplings": [{"pair": "Ni–Ni", "distance_Å": 3.19, "neighbours": 2, "J_meV": 0.72}, {"pair": "Ni–Ni", "distance_Å": 5.49, "neighbours": 4, "J_meV": 1.72}, {"pair": "Ni–Ni", "distance_Å": 6.32, "neighbours": 2, "J_meV": 2.57}, {"pair": "Ni–Ni", "distance_Å": 6.35, "neighbours": 4, "J_meV": 1.78}, {"pair": "Ni–Ni", "distance_Å": 6.35, "neighbours": 4, "J_meV": -0.2}, {"pair": "Ni–Ni", "distance_Å": 6.39, "neighbours": 2, "J_meV": -0.7}, {"pair": "Ni–Ni", "distance_Å": 7.08, "neighbours": 4, "J_meV": 1.01}]}, "ground_state": {"method": "r²SCAN+U", "program": "dft", "energy_above_hull_meV_per_atom": 126, "magnetic_order": "ferromagnetic"}, "notes_on_the_results": {"notes": ["An oxide or a halide without a gap is often a false metal, whose couplings can be far from the real crystal's.", "In this calculation it is a metal. The moment on Tl (0.14 μB) counts as induced, and not as a spin. Induced moments are by Hirshfeld's partitioning.", "All of one atom's couplings add up to: Ni +22.5 meV. The model fades them out between 12 and 24 Å, and each sum is of the faded ones, though the chief couplings are given whole.", "This order isn't quite stable in the model, but cooling it in UppASD finds nothing that is lower by a thousandth of its energy. But the DFT code, with all the couplings that its k-mesh gives and none faded out, warned that the order is unstable. So it is doubtful that the order holds, though the model keeps it.", "In one direction its order has next to no stiffness, since its layers or chains are hardly coupled or since couplings cancel, and a lone layer or chain of such spins never quite orders. So the Monte Carlo's figure is only an estimate: the temperature at which the order spreads across the finite sample that was simulated, or across one of its layers. Whether and where the real crystal orders would depend on its anisotropy and on quantum fluctuations, which are left out.", "The magnons are from linear spin-wave theory without anisotropy, and some spins twist almost freely, at least in one direction, so no stiffness is given for the long waves. The higher magnons would be broadened by the electrons' spin flips.", "The response is on a k-mesh of 512 points, with a smearing of 0.1 eV.", "A metal's distant couplings converge slowly. In our test on 142 metals of up to 16 atoms, by the force theorem, a k-mesh 1.5 times as fine, with the couplings faded out by 36 Å, changed the mean-field temperature by a median 1%. It changed those stiffnesses and magnon speeds that we would give as values by a median 3%, and one in ten by over 14%, and it reversed the order's stability against small turns in 9 of the metals.", "The remaining notes are on the crystal's structure and ground state.", "The crystal comes out as a metal with its U, which suits insulators: a U favours moments, and an order of charges or orbitals that would open a gap can be missed."]}, "run_times": {"this_property": ["r²SCAN single point (14 atoms, 72 k-points, spin-polarised, light settings): 44 s on 4 vCPUs (Intel Xeon).", "r²SCAN single point with exchange couplings (14 atoms, 8×8×8 k-mesh, spin-polarised): 8.8 min on 8 vCPUs (Intel Xeon).", "UppASD, classical Heisenberg Monte Carlo temperature scan with the model's ground state and spin waves (2 spins and 640 couplings per cell, supercells of some thousands of spins): 9.8 min on 2 vCPUs (AMD EPYC).", "Together these used 93 vCPU-minutes."]}}